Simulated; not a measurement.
{"title": "A matched pair for the selective deposition of Mo: MoCl₅, with SiMe₃(NMe₂) as the inhibitor, on H-terminated SiGe and on SiO₂", "precursor": "MoCl₅ [molybdenum pentachloride]", "inhibitor": "SiMe₃(NMe₂) [(dimethylamino)trimethylsilane]", "co-reactant": "H₂ [hydrogen]", "series": ["Selective deposition: MoCl₅ [molybdenum pentachloride], after SiMe₃(NMe₂) [(dimethylamino)trimethylsilane], on two surfaces. The first is each member in turn, and the second is amorphous SiO₂ with 4.1 OH per nm²"], "method": "Plane-wave PAW DFT, on periodic slabs. Learned potentials quenched any glass and proposed the poses and paths, and r²SCAN+rVV10 refined the lowest, so it gives the structures, bond lengths and charges. The other functionals' energies are single points on those structures, with hybrids only where the slab has a gap. A lower pose or path may exist, and only a few sorts of first reaction were searched. On a layer those were up to three sorts at what is left of the surface, and one attack on the inhibitor.", "known_errors": "Such calculations failed our test of whether they predict a measured selectivity. A kinetic rule, which we fixed beforehand, turned their energies into a call of growth on one surface, on the other, or with no selectivity. It was right for 22 of 50 published cases (44%), where always saying “no selectivity” is right for 25. Of the 25 selective cases it got 6 and had 3 backwards, and it called 9 of the other 25 selective. Where all the functionals agreed it was right for 19 of 38. On 24 further cases it got 11, as does that same guess. This tests the slabs, the energies and that rule together, and says nothing of any one energy's accuracy. The simpler comparisons of rates that are given here weren't tested themselves, and neither they nor the methods' agreement should be read as a forecast of whether or where a film grows. Each surface is one small, ideal patch, which is taken to stay as it is. A rate is that of the most reactive site that was found, however scarce, so a face with few such sites can seem as reactive as one with many. Steps, grain boundaries, dirt, later reactions, the precursor's decomposition in the gas and the growth of nuclei are left out, so a ratio of first steps' rates isn't a film's selectivity. This method's transition states missed our check against measurements: r²SCAN+rVV10 put 18 of 19, mostly of small molecules on silicon and metals, lower against the gas than experiments do, and was off by 0.38 eV on average (76% of their mean size, or 3.7 decades in a rate at 250 °C), and rev-vdW-DF2 by 0.30 eV (59%). A second check judged r²SCAN+rVV10's mean errors by pass marks that we fixed beforehand. Its measurements are mostly of small molecules, and its desorptions mostly of weakly bound ones, near 200 K. The 55 free-energy barriers to desorption from metals were 22% off, mostly too high, which passes, but is no better than guessing one value for all (rev-vdW-DF2 was 30% off, mostly too low, and misses). Without Au and Ag r²SCAN+rVV10's error is 32%, which would miss. The 31 on bare oxides and graphite were 18% off, which passes (rev-vdW-DF2 was 29% off, and misses). The 20 prefactors of desorption were 1.5 decades off, mostly too high, which only just passes, but is no better than guessing one value for all. The 16 free-energy barriers to a first reaction on metals were 26% off, mostly too low, which misses (rev-vdW-DF2 was 26% off, mostly too low, and misses). The 14 free-energy barriers to a layer's decomposition on metals were 51% off, mostly too high, which misses, and is no better than guessing one value for all (rev-vdW-DF2 was 50% off, and misses). The worst was four times too high, in a perfect layer that left its fragments no free site, and 3 more layers gave no value. The 10 chances that a precursor reacts at a collision were 4.2 decades off, too high in 8, which misses, and is no better than guessing one value for all (rev-vdW-DF2 was 4.0 decades off, too high in 8, and misses). About half of those references are our estimates from the dose that saturates a face, whereas the calculation is for its best site. The 12 chances that H₂ or CH₄ reacts at a collision with a metal were 1.6 decades off, too high in 12, which passes (rev-vdW-DF2 was 1.0 decades off, too high in 10, and passes). The 43 full layers' densities were 27% off, which misses. On metals the outcome was right for 42 of 43 molecules that react on heating, and 18 of 27 that leave whole, which misses. Another 5 of its slowest cases hadn't ended. No rate was checked for a precursor of Mo, Ru or Hf, on a native oxide, or for any precursor on a layer. Our H-terminated SiGe(100) is taken to keep all its H, but a dimer's loss of H₂ costs only 1.7 eV on average in r²SCAN+rVV10. So a hot face has some bare dimers, whose reactions are left out, and can outweigh those that are given. The SiO₂ slab isn't in its lowest form. The values here count from the slab as it was prepared, unless they say otherwise.", "definitions": "Energies are electronic ones, in eV, with no zero-point term. A binding energy, a top and a reaction energy count from the surface and the molecule apart, and are negative where they lie lower. A reaction's top is its highest saddle, or what stands in for one, and its products may lie higher still. Its barrier is that top above the whole molecule's bound state, as it's given. No barrier was searched between that state and the gas or a path's start, so the desorption barrier is taken as the binding's size. A reaction's values are those of the site where its path was followed, and its product may lie lower at another. A table of the fastest reaction's rates takes each method's own fastest at each temperature. But on a layer each reaction's way in from the gas was followed too, and gives the top where it's the harder step. A layer's loss counts from the intact layer, with any co-reactant apart. It's that of one of the better-held molecules, so a weaker one may go sooner, and the last ones later. A method that has no value for it is given r²SCAN+rVV10's in the fates. Those and the uptakes are a freshly dosed layer's, before any co-reactant. A star marks what is bound to the surface, and ·H a molecule or ligand that has taken up a hydrogen.", "rates": {"about": "Rates are by transition-state theory, from each named method's energies on r²SCAN+rVV10's structures, with a value for each temperature. The spread is the range of the methods' logarithms. rev-vdW-DF2 and optB88-vdW are close kin, so their agreement shows little. Gases are ideal, with their translation, rigid rotation, symmetry number and spin. Calculated vibrations are r²SCAN+rVV10's harmonic ones, of the whole molecule and of the surface's light atoms that it engages. A small imaginary one counts as real, and any under 50 cm⁻¹ is raised to that. Vibrations from the clean face are r²SCAN+rVV10's harmonic ones for the same sort of state without the inhibitor, so they leave out any entropy that crowding takes. Estimated vibrations come from a rule of ours, which turns a gas's rigid motions into soft vibrations and is fitted to calculated ones, so their prefactors are only typical ones. On 919 calculated states, most of them outside that fit, it misses the free energy's thermal part by 12% on average (about 13-fold in a rate at 280 °C), and by far more with bulky ligands, so it's shifted to match a like calculated state where there is one. Every site is taken to cover 0.2 nm², to match the calculated one, to ignore its neighbours and to trap each molecule that strikes it while it's empty. Desorption follows from that by detailed balance. “At once” marks a constant over kT/h, about 10¹³ s⁻¹, where this theory fails and no spread is given. A reaction's rate is how fast an unreacted site is converted for good, if that were its only reaction. A product can fall back until its by-product leaves, or until a further step uses it up, which is assumed to take a second. Only the time that a site spends unreacted is counted, so a rate can exceed that step's. A layer's group that leaves as a molecule counts as lost only once it's in the gas. The rate includes the wait for a molecule, so it can't exceed the collisions, and methods that all reach that limit may still differ on the barrier. Tunnelling, other conformers and a weakly bound molecule's free gliding are left out, so the spread isn't the whole error. These are single steps on an ideal face, and not rates of growth.", "celsius": [250, 400, 550], "pressures_Pa": {"precursor": 10, "inhibitor": 100, "co-reactant": 100}}, "surfaces": {"H-terminated SiGe": {"is": "Si₀.₅Ge₀.₅(100)-(2×1), with one H on each dimer atom", "note": "The alloy is one random arrangement, with each layer half Ge and every dimer Si–Ge, whereas Ge gathers at a real face.", "slab's_band_edges_from_the_vacuum_eV": {"r²SCAN+rVV10": {"highest_filled": -5.06, "lowest_empty": -3.38}, "HSE06-D3(BJ)": {"highest_filled": -5.27, "lowest_empty": -3.2}}}, "SiO₂": {"is": "amorphous SiO₂ with 4.1 OH per nm²", "note": "This is one patch of 1.5 nm² of one glass, whose sites differ from each other and from other patches'. It has strained small rings, and hollows about 5 Å deep.", "slab's_band_edges_from_the_vacuum_eV": {"r²SCAN+rVV10": {"highest_filled": -8.15, "lowest_empty": -1.93}, "HSE06-D3(BJ)": {"highest_filled": -9.09, "lowest_empty": -1.75}}}}, "precursor_on_the_clean_surfaces": {"H-terminated SiGe": {"cell": "1.22 nm², 80 atoms before the gas, 2×2 k-points and 510 eV", "doubts": ["Some of these results are doubtful; see the notes after them."], "whole_molecule": {"held_by": "1 bond between its Mo and the face's H", "shortest_distances_Å": {"its Mo to the face's H": 1.93}, "its_most_stretched_bond": "Mo–Cl, by 5%", "binding_energy_eV": {"r²SCAN+rVV10": -0.83, "rev-vdW-DF2": -0.8, "optB88-vdW": -0.99, "HSE06-D3(BJ)": -1.08, "spread": "0.28 eV (34%)"}, "vibrations": "calculated", "desorption": {"log10_prefactor_per_second_at_400_C": 16.3, "log10_rate_constant_per_second": {"r²SCAN+rVV10": [9.6, 11.1, 12.0], "rev-vdW-DF2": [9.9, 11.4, 12.3], "optB88-vdW": [8.1, 10.0, 11.1], "HSE06-D3(BJ)": [7.2, 9.3, 10.6], "spread": [2.7, 2.1, 1.7]}}}, "fastest_reaction_by_r²SCAN+rVV10_at_400_C": {"equation": "Ge–H* + MoCl₅ → Ge–MoCl₄* + HCl", "sort": "exchange of its Cl with the face's Ge–H", "lengths_at_its_top_Å": {"Ge–H, parting": 1.84, "H–Cl, forming": 1.64, "Mo–Ge, forming": 2.91}, "barrier_eV": {"r²SCAN+rVV10": 0.56, "rev-vdW-DF2": 0.54, "optB88-vdW": 0.6, "HSE06-D3(BJ)": 0.49, "spread": "0.11 eV (20%)"}, "reaction_energy_with_the_by_product_in_the_gas_eV": {"r²SCAN+rVV10": -0.52, "rev-vdW-DF2": -0.5, "optB88-vdW": -0.62, "HSE06-D3(BJ)": -0.99, "spread": "0.49 eV (94%)"}, "desorption_barrier_of_the_by_product_eV": {"r²SCAN+rVV10": 0.16, "rev-vdW-DF2": 0.09, "optB88-vdW": 0.14, "HSE06-D3(BJ)": 0.15, "spread": "0.07 eV (44%)"}, "vibrations": "calculated", "log10_prefactor_per_second_at_400_C": 12.5}, "log10_rate_of_the_fastest_reaction_per_site_per_second": {"r²SCAN+rVV10": [2.0, 1.5, 1.3], "rev-vdW-DF2": [1.8, 1.4, 1.2], "optB88-vdW": [3.0, 2.4, 2.0], "HSE06-D3(BJ)": [4.1, 3.7, 3.1], "spread": [2.3, 2.3, 1.9]}, "other_reactions": [{"equation": "Si–H* + MoCl₅ → Si–Cl* + MoHCl₄", "doubts": ["Some of these results are doubtful; see the notes after them."], "r²SCAN+rVV10": {"reaction_energy_with_the_by_product_in_the_gas_eV": -0.19}, "notes_on_the_results": {"doubts": ["Its saddle is very loose, or another motion's."]}}, {"equation": "Ge–H* + MoCl₅ → Ge–Cl* + MoHCl₄", "r²SCAN+rVV10": {"reaction_energy_with_the_by_product_in_the_gas_eV": -0.02}}, {"equation": "Si–H* + MoCl₅ → Si–MoCl₄* + HCl", "r²SCAN+rVV10": {"reaction_energy_with_the_by_product_in_the_gas_eV": -0.38}}, {"equation": "MoCl₅ → MoCl₅*, with new covalent bonds", "r²SCAN+rVV10": {"reaction_energy_eV": -0.54}, "notes_on_the_results": {"doubts": ["At 400 °C its product mostly falls back."]}}, {"equation": "MoCl₅ → MoCl₄* + Cl*, opening one of the face's Si–Ge bonds", "doubts": ["Some of these results are doubtful; see the notes after them."], "r²SCAN+rVV10": {"reaction_energy_eV": -1.14}, "notes_on_the_results": {"doubts": ["At 400 °C its product mostly falls back.", "A stretch of its way has no located saddle, and a higher one may lie there.", "Its reaction energy is that of a lower form of the product, to which no way was calculated."]}}], "notes_on_the_results": {"doubts": ["D3's coefficients for Mo switch near these structures, by a step of about 0.10 eV for each such atom, so HSE06-D3(BJ)'s values are less sure."]}}, "SiO₂": {"cell": "1.45 nm², 101 atoms before the gas, 1×1 k-points and 540 eV", "whole_molecule": {"held_by": "1 bond between its Mo and the face's O and 1 hydrogen bond between its Cl and the face's H", "shortest_distances_Å": {"its Mo to the face's O": 2.28, "its Cl to the face's H": 2.11}, "bader_charge_of_the_bound_molecule_e": -0.04, "binding_energy_eV": {"r²SCAN+rVV10": -1.08, "rev-vdW-DF2": -0.9, "optB88-vdW": -1.18, "HSE06-D3(BJ)": -1.15, "spread": "0.28 eV (26%)"}, "vibrations": "calculated", "desorption": {"log10_prefactor_per_second_at_400_C": 17.6, "log10_rate_constant_per_second": {"r²SCAN+rVV10": [8.3, 10.4, 11.7], "rev-vdW-DF2": [10.0, 11.7, 12.8], "optB88-vdW": [7.4, 9.7, 11.1], "HSE06-D3(BJ)": [7.6, 9.9, 11.3], "spread": [2.6, 2.0, 1.7]}}}, "fastest_reaction_by_r²SCAN+rVV10_at_400_C": {"equation": "O–H* + MoCl₅ → O–MoCl₄* + HCl", "doubts": ["Some of these results are doubtful; see the notes after them."], "sort": "exchange of its Cl with the face's O–H", "lengths_at_its_top_Å": {"O–H, parting": 1.83, "H–Cl, forming": 1.31, "Mo–O, forming": 1.96}, "barrier_eV": {"r²SCAN+rVV10": 0.66, "rev-vdW-DF2": 0.6, "optB88-vdW": 0.56, "HSE06-D3(BJ)": 0.64, "spread": "0.10 eV (15%)"}, "reaction_energy_with_the_by_product_in_the_gas_eV": {"r²SCAN+rVV10": -0.2, "rev-vdW-DF2": -0.15, "optB88-vdW": -0.4, "HSE06-D3(BJ)": -0.35, "spread": "0.25 eV (125%)"}, "the_same_with_the_product_settled_to_a_lower_form_which_the_rates_do_not_use_eV": {"r²SCAN+rVV10": -0.67, "rev-vdW-DF2": -0.5, "optB88-vdW": -0.65, "HSE06-D3(BJ)": -0.72, "spread": "0.22 eV (33%)"}, "desorption_barrier_of_the_by_product_eV": {"r²SCAN+rVV10": 0.34, "rev-vdW-DF2": 0.31, "optB88-vdW": 0.4, "HSE06-D3(BJ)": 0.37, "spread": "0.09 eV (26%)"}, "vibrations": "calculated", "log10_prefactor_per_second_at_400_C": 13.3, "notes_on_the_results": {"doubts": ["Another proposed path, which might be lower, came to nothing in DFT."]}}, "log10_rate_of_the_fastest_reaction_per_site_per_second": {"r²SCAN+rVV10": [3.1, 2.3, 1.8], "rev-vdW-DF2": [2.2, 1.6, 1.2], "optB88-vdW": [4.1, 3.7, 3.1], "HSE06-D3(BJ)": [3.8, 3.0, 2.4], "spread": [1.9, 2.1, 1.9]}, "other_reactions": [{"equation": "MoCl₅ → MoCl₄* + Cl*", "no_result": "DFT followed it, but its top, its product or its rate was unsound, so its values are left out. As calculated it wasn't clearly faster than those that are given, though it might be."}]}}, "inhibitor_on_the_clean_surfaces": {"H-terminated SiGe": {"cell": "1.22 nm², 80 atoms before the gas, 2×2 k-points and 510 eV", "whole_molecule": {"held_by": "no bond or hydrogen bond, going by distances", "shortest_distances_Å": {"its N to the face's H": 2.22}, "binding_energy_eV": {"r²SCAN+rVV10": -0.46, "rev-vdW-DF2": -0.46, "optB88-vdW": -0.62, "HSE06-D3(BJ)": -0.59, "ωB97M-V": -0.54, "spread": "0.16 eV (35%)"}, "vibrations": "calculated", "desorption": {"log10_rate_constant_per_second": {"r²SCAN+rVV10": ["at once", "at once", "at once"], "rev-vdW-DF2": ["at once", "at once", "at once"], "optB88-vdW": [11.9, 13.0, "at once"], "HSE06-D3(BJ)": [12.2, "at once", "at once"], "ωB97M-V": [12.7, "at once", "at once"]}}}, "fastest_reaction_by_r²SCAN+rVV10_at_400_C": {"equation": "Ge–H* + SiMe₃(NMe₂) → Ge–SiMe₃* + HNMe₂", "sort": "exchange of its NMe₂ with the face's Ge–H", "lengths_at_its_top_Å": {"Ge–H, parting": 2.42, "H–N, forming": 1.02, "Si–Ge, forming": 2.82}, "barrier_eV": {"r²SCAN+rVV10": 0.9, "rev-vdW-DF2": 0.81, "optB88-vdW": 0.85, "HSE06-D3(BJ)": 0.84, "ωB97M-V": 1.0, "spread": "0.19 eV (21%)"}, "top_eV": {"r²SCAN+rVV10": 0.43, "rev-vdW-DF2": 0.35, "optB88-vdW": 0.23, "HSE06-D3(BJ)": 0.25, "ωB97M-V": 0.46, "spread": "0.23 eV (53%)"}, "reaction_energy_with_the_by_product_in_the_gas_eV": {"r²SCAN+rVV10": -0.07, "rev-vdW-DF2": -0.12, "optB88-vdW": -0.18, "HSE06-D3(BJ)": -0.32, "ωB97M-V": -0.08, "spread": "0.25 eV"}, "desorption_barrier_of_the_by_product_eV": {"r²SCAN+rVV10": 0.31, "rev-vdW-DF2": 0.3, "optB88-vdW": 0.4, "HSE06-D3(BJ)": 0.35, "ωB97M-V": 0.35, "spread": "0.10 eV (32%)"}, "vibrations": "calculated", "log10_prefactor_per_second_at_400_C": 10.9}, "log10_rate_of_the_fastest_reaction_per_site_per_second": {"r²SCAN+rVV10": [-7.2, -5.7, -4.8], "rev-vdW-DF2": [-6.4, -5.2, -4.3], "optB88-vdW": [-5.3, -4.3, -3.6], "HSE06-D3(BJ)": [-5.4, -4.4, -3.7], "ωB97M-V": [-7.5, -6.0, -5.0], "spread": [2.2, 1.7, 1.4]}, "other_reactions": [{"equation": "Si–H* + SiMe₃(NMe₂) → Si–SiMe₃* + HNMe₂", "r²SCAN+rVV10": {"top_eV": 0.73, "reaction_energy_with_the_by_product_in_the_gas_eV": 0.09}}, {"equation": "Si–H* + SiMe₃(NMe₂) → Si–NMe₂* + SiHMe₃", "r²SCAN+rVV10": {"top_eV": 0.78, "reaction_energy_with_the_by_product_in_the_gas_eV": -0.09}}]}, "SiO₂": {"cell": "1.45 nm², 101 atoms before the gas, 1×1 k-points and 540 eV", "whole_molecule": {"held_by": "1 hydrogen bond between its N and the face's H", "shortest_distances_Å": {"its N to the face's H": 1.61}, "its_most_stretched_bond": "Si–N, by 3%", "bader_charge_of_the_bound_molecule_e": 0.12, "binding_energy_eV": {"r²SCAN+rVV10": -1.08, "rev-vdW-DF2": -1.06, "optB88-vdW": -1.3, "HSE06-D3(BJ)": -1.18, "ωB97M-V": -1.06, "spread": "0.24 eV (22%)"}, "vibrations": "calculated", "desorption": {"log10_prefactor_per_second_at_400_C": 18.2, "log10_rate_constant_per_second": {"r²SCAN+rVV10": [8.8, 10.9, 12.2], "rev-vdW-DF2": [9.0, 11.1, 12.4], "optB88-vdW": [6.7, 9.3, 10.9], "HSE06-D3(BJ)": [7.9, 10.2, 11.7], "ωB97M-V": [9.1, 11.1, 12.4], "spread": [2.4, 1.8, 1.5]}}}, "fastest_reaction_by_r²SCAN+rVV10_at_400_C": {"equation": "O–H* + SiMe₃(NMe₂) → O–SiMe₃* + HNMe₂", "doubts": ["Some of these results are doubtful; see the notes after them."], "sort": "exchange of its NMe₂ with the face's O–H", "lengths_at_its_top_Å": {"O–H, parting": 2.16, "H–N, forming": 1.02, "Si–O, forming": 1.93}, "barrier_eV": {"r²SCAN+rVV10": 0.45, "rev-vdW-DF2": 0.48, "optB88-vdW": 0.43, "HSE06-D3(BJ)": 0.54, "ωB97M-V": 0.38, "spread": "0.16 eV (36%)"}, "top_eV": {"r²SCAN+rVV10": -0.64, "rev-vdW-DF2": -0.59, "optB88-vdW": -0.87, "HSE06-D3(BJ)": -0.64, "ωB97M-V": -0.68, "spread": "0.28 eV (44%)"}, "reaction_energy_with_the_by_product_in_the_gas_eV": {"r²SCAN+rVV10": -0.99, "rev-vdW-DF2": -0.92, "optB88-vdW": -1.02, "HSE06-D3(BJ)": -1.01, "ωB97M-V": -1.0, "spread": "0.10 eV (10%)"}, "desorption_barrier_of_the_by_product_eV": {"r²SCAN+rVV10": 0.51, "rev-vdW-DF2": 0.47, "optB88-vdW": 0.66, "HSE06-D3(BJ)": 0.54, "ωB97M-V": 0.54, "spread": "0.19 eV (37%)"}, "vibrations": "calculated", "log10_prefactor_per_second_at_400_C": 12.1, "notes_on_the_results": {"doubts": ["An approximate top stands in for its transition state, so its rate is rough.", "Its top is a saddle that a separate search of ours found, and wasn't converged again here."]}}, "log10_rate_of_the_fastest_reaction_per_site_per_second": {"r²SCAN+rVV10": [3.3, 2.4, 1.7], "rev-vdW-DF2": [2.8, 2.0, 1.4], "optB88-vdW": [5.1, 4.1, 3.2], "HSE06-D3(BJ)": [3.3, 2.3, 1.7], "ωB97M-V": [3.7, 2.6, 2.0], "spread": [2.3, 2.1, 1.8]}}}, "inhibitor_layers": {"H-terminated SiGe": {"form": "a layer of SiC₃H₉ from SiMe₃(NMe₂), held by Si–Ge bonds, in place of some of the face's H (SiMe₃(NMe₂) + H* → SiC₃H₉* + C₂H₇N)", "molecules_in_the_cell": 3, "molecules_per_nm2": 2.4, "height_Å": 4.4, "bonds_to_the_face": {"Si–Ge": {"for_each_molecule": 1.0, "mean_Å": 2.4}}, "share_of_the_face_hidden_from_above": 0.74, "widest_opening_from_above_Å": 3.9, "widest_opening_with_one_missing_Å": 4.3, "energy_of_adding_the_first_eV": {"r²SCAN+rVV10": -0.08, "rev-vdW-DF2": -0.14, "optB88-vdW": -0.2, "HSE06-D3(BJ)": -0.33, "ωB97M-V": -0.09, "spread": "0.25 eV"}, "notes_on_the_results": {"doubts": ["By r²SCAN+rVV10 this form wouldn't be taken up in 100 s at 100 Pa and then stay for a second, between 100 and 300 °C, so the layer may not form."]}}, "SiO₂": {"form": "a layer of SiC₃H₉ from SiMe₃(NMe₂), held by Si–O bonds, in place of some of the face's H (SiMe₃(NMe₂) + H* → SiC₃H₉* + C₂H₇N)", "molecules_in_the_cell": 4, "molecules_per_nm2": 2.8, "height_Å": 3.1, "bonds_to_the_face": {"Si–O": {"for_each_molecule": 1.0, "mean_Å": 1.67}}, "share_of_the_face_hidden_from_above": 0.79, "widest_opening_from_above_Å": 3.2, "widest_opening_with_one_missing_Å": 5.1, "face's_protons_left_in_the_cell": {"O–H": 2}, "energy_of_adding_the_first_eV": {"r²SCAN+rVV10": -1.06, "rev-vdW-DF2": -0.97, "optB88-vdW": -1.11, "HSE06-D3(BJ)": -1.12, "ωB97M-V": -1.06, "spread": "0.15 eV (14%)"}, "loss_by_heat": {"equation": "C₃H₉OSi* + H* → C₃H₁₀OSi", "doubts": ["Some of these results are doubtful; see the notes after them."], "top_eV": {"r²SCAN+rVV10": 1.49, "rev-vdW-DF2": 1.39, "optB88-vdW": 1.46, "HSE06-D3(BJ)": 1.59, "ωB97M-V": 1.52, "spread": "0.20 eV (13%)"}, "reaction_energy_with_the_by_product_in_the_gas_eV": {"r²SCAN+rVV10": 2.16, "rev-vdW-DF2": 1.95, "optB88-vdW": 2.21, "HSE06-D3(BJ)": 2.31, "ωB97M-V": 2.17, "spread": "0.36 eV (17%)"}, "vibrations": "calculated and estimated", "log10_rate_per_molecule_per_second": {"r²SCAN+rVV10": [-1.4, 2.0, 4.1], "rev-vdW-DF2": [-0.4, 2.7, 4.7], "optB88-vdW": [-1.5, 2.2, 4.3], "HSE06-D3(BJ)": [-2.5, 1.3, 3.5], "ωB97M-V": [-1.7, 1.8, 3.9], "spread": [2.1, 1.4, 1.2]}, "notes_on_the_results": {"doubts": ["Its top has no imaginary vibration among the atoms that were moved, so it's very flat, or needs more of the face to move.", "A path with a saddle 0.28 eV lower was passed over, for its poorer product or its other stages.", "The step C₃H₉OSi* + H* → C₃H₁₀OSi uses up a cell's 2 remaining acidic H, so by itself it can take at most 2 of its 4 molecules, and only thins the layer.", "The layer is crowded, in that its weakest molecule gains 0.4 eV less than a lone one in r²SCAN+rVV10. Any one molecule's loss can relieve that, so a fast loss may only thin the layer."]}}, "loss_by_H₂": {"equation": "C₃H₉Si* + H₂ → C₃H₁₀Si + H*", "doubts": ["Some of these results are doubtful; see the notes after them."], "top_eV": {"r²SCAN+rVV10": 2.46, "rev-vdW-DF2": 2.38, "optB88-vdW": 2.44, "HSE06-D3(BJ)": 2.45, "ωB97M-V": 2.59, "spread": "0.21 eV (9%)"}, "reaction_energy_with_the_by_product_in_the_gas_eV": {"rev-vdW-DF2": 1.13, "optB88-vdW": 1.4, "HSE06-D3(BJ)": 1.21, "ωB97M-V": 1.29}, "vibrations": "calculated", "log10_rate_per_molecule_per_second": {"rev-vdW-DF2": [-19.4, -14.2, -10.9], "optB88-vdW": [-20.0, -14.7, -11.3], "HSE06-D3(BJ)": [-14.7, -11.3], "ωB97M-V": [-21.4, -15.8, -12.2]}, "notes_on_the_results": {"doubts": ["The layer is crowded, in that its weakest molecule gains 0.4 eV less than a lone one in r²SCAN+rVV10. Any one molecule's loss can relieve that, so a fast loss may only thin the layer."]}}}}, "precursor_on_a_full_layer": {"H-terminated SiGe": "It wasn't calculated, since this layer isn't shown to stay at any of these temperatures, by any of the methods.", "SiO₂": {"note": "These take the layer as given, though r²SCAN+rVV10 doesn't show it to stay at 400 or 550 °C.", "cell": "1.45 nm², with 149 atoms in the slab and its layer, 1×1 k-points and a cutoff of 540 eV", "not_searched": ["The clean face's reaction MoCl₅ → MoCl₄* + Cl* wasn't searched here."], "whole_molecule": {"held_by": "no bond or hydrogen bond, going by distances", "shortest_distances_Å": {"its Cl to an inhibitor's H": 2.87}, "height_of_its_Mo_above_the_undisturbed_layer's_highest_heavy_atom_Å": 1.3, "bader_charge_of_the_bound_molecule_e": -0.01, "binding_energy_eV": {"r²SCAN+rVV10": -0.56, "rev-vdW-DF2": -0.51, "optB88-vdW": -0.76, "HSE06-D3(BJ)": -0.73, "spread": "0.25 eV (45%)"}, "vibrations": "estimated", "desorption": {"log10_rate_constant_per_second": {"r²SCAN+rVV10": [12.5, "at once", "at once"], "rev-vdW-DF2": [13.0, "at once", "at once"], "optB88-vdW": [10.6, 12.0, 12.8], "HSE06-D3(BJ)": [10.9, 12.2, 12.9], "spread": [2.4, null, null]}}}, "fastest_reaction_by_r²SCAN+rVV10_at_400_C": {"equation": "O–[C₃H₉Si]* + MoCl₅ → O–MoCl₄* + [C₃H₉Si]Cl, where the inhibitor's group is in square brackets", "sort": "an attack across the Si–O bond that anchors the inhibitor", "lengths_at_its_top_Å": {"Si–O, parting": 2.84, "Si–Cl, forming": 3.61, "Mo–O, forming": 1.97}, "barrier_eV": {"r²SCAN+rVV10": 1.67, "rev-vdW-DF2": 1.73, "optB88-vdW": 1.61, "HSE06-D3(BJ)": 1.74, "spread": "0.13 eV (8%)"}, "top_eV": {"r²SCAN+rVV10": 1.11, "rev-vdW-DF2": 1.22, "optB88-vdW": 0.86, "HSE06-D3(BJ)": 1.01, "spread": "0.36 eV (32%)"}, "reaction_energy_with_the_by_product_in_the_gas_eV": {"r²SCAN+rVV10": 0.11, "rev-vdW-DF2": 0.23, "optB88-vdW": 0.24, "HSE06-D3(BJ)": 0.0, "spread": "0.24 eV (218%)"}, "desorption_barrier_of_the_by_product_eV": {"r²SCAN+rVV10": 0.28, "rev-vdW-DF2": 0.19, "optB88-vdW": 0.57, "HSE06-D3(BJ)": 0.31, "spread": "0.38 eV (136%)"}, "vibrations": "estimated", "log10_prefactor_per_second_at_400_C": 12.2}, "log10_rate_of_the_fastest_reaction_per_site_per_second": {"r²SCAN+rVV10": [-12.0, -9.5, -7.8], "rev-vdW-DF2": [-13.1, -10.3, -8.5], "optB88-vdW": [-9.6, -7.6, -6.3], "HSE06-D3(BJ)": [-11.1, -8.7, -7.2], "spread": [3.5, 2.7, 2.2]}, "other_reactions": [{"equation": "O–H* + MoCl₅ → O–MoCl₄* + HCl", "doubts": ["Some of these results are doubtful; see the notes after them."], "r²SCAN+rVV10": {"top_eV": 1.68, "reaction_energy_with_the_by_product_in_the_gas_eV": 0.57}, "notes_on_the_results": {"doubts": ["Its saddle wasn't followed down to the reactants and the products."]}}]}}, "precursor_on_a_layer_with_one_molecule_missing": {"H-terminated SiGe": "It wasn't calculated, since this layer isn't shown to stay at any of these temperatures, by any of the methods.", "SiO₂": {"note": "These take the layer as given, though r²SCAN+rVV10 doesn't show it to stay at 400 or 550 °C.", "cell": "1.45 nm², with 137 atoms in the slab and its layer, 1×1 k-points and a cutoff of 540 eV", "not_searched": ["The clean face's reaction MoCl₅ → MoCl₄* + Cl* wasn't searched here."], "whole_molecule": {"held_by": "no bond or hydrogen bond, going by distances", "shortest_distances_Å": {"its Cl to the face's Si": 3.53}, "height_of_its_Mo_above_the_undisturbed_layer's_highest_heavy_atom_Å": 0.4, "bader_charge_of_the_bound_molecule_e": 0.0, "binding_energy_eV": {"r²SCAN+rVV10": -0.66, "rev-vdW-DF2": -0.58, "optB88-vdW": -0.86, "HSE06-D3(BJ)": -0.81, "spread": "0.28 eV (42%)"}, "vibrations": "estimated", "desorption": {"log10_prefactor_per_second_at_400_C": 16.5, "log10_rate_constant_per_second": {"r²SCAN+rVV10": [11.6, 12.7, "at once"], "rev-vdW-DF2": [12.4, "at once", "at once"], "optB88-vdW": [9.6, 11.2, 12.2], "HSE06-D3(BJ)": [10.1, 11.6, 12.5], "spread": [2.8, null, null]}}}, "fastest_reaction_by_r²SCAN+rVV10_at_400_C": {"equation": "O–H* + MoCl₅ → O–MoCl₄* + HCl", "sort": "exchange of its Cl with the face's O–H", "lengths_at_its_top_Å": {"O–H, parting": 1.31, "H–Cl, forming": 1.47, "Mo–O, forming": 1.99}, "barrier_eV": {"r²SCAN+rVV10": 0.84, "rev-vdW-DF2": 0.98, "optB88-vdW": 0.98, "HSE06-D3(BJ)": 1.0, "spread": "0.16 eV (19%)"}, "top_eV": {"r²SCAN+rVV10": 0.18, "rev-vdW-DF2": 0.41, "optB88-vdW": 0.12, "HSE06-D3(BJ)": 0.19, "spread": "0.29 eV (161%)"}, "reaction_energy_with_the_by_product_in_the_gas_eV": {"r²SCAN+rVV10": 0.12, "rev-vdW-DF2": 0.32, "optB88-vdW": 0.11, "HSE06-D3(BJ)": 0.03, "spread": "0.29 eV (242%)"}, "vibrations": "calculated and from the clean face and estimated", "log10_prefactor_per_second_at_400_C": 12.1, "notes_on_the_results": {"doubts": ["In DFT its products didn't keep the equation's bonds while they lay together on the surface, so only their energy apart is given."]}}, "log10_rate_of_the_fastest_reaction_per_site_per_second": {"r²SCAN+rVV10": [-2.1, -1.8, -1.5], "rev-vdW-DF2": [-4.3, -3.5, -3.0], "optB88-vdW": [-1.5, -1.3, -1.2], "HSE06-D3(BJ)": [-2.2, -1.9, -1.6], "spread": [2.8, 2.2, 1.8]}, "other_reactions": [{"equation": "O–[C₃H₉Si]* + MoCl₅ → O–MoCl₄* + [C₃H₉Si]Cl, where the inhibitor's group is in square brackets", "doubts": ["Some of these results are doubtful; see the notes after them."], "r²SCAN+rVV10": {"top_eV": 1.19, "reaction_energy_with_the_by_product_in_the_gas_eV": -0.05}, "notes_on_the_results": {"doubts": ["Its saddle wasn't followed down to the reactants and the products."]}}]}}, "comparison": {"about": "These are calculated steps on ideal slabs, and no forecast of whether or where a film grows, even where the methods agree. A rule that we built on such steps called 22 of 50 published cases of selective deposition rightly (44%), where always saying “no selectivity” gets 25. What follows comes from the same states as the rates above. The precursor's uptake is how often an empty site gains it for at least a second. Where the bound molecule stays that long, every collision is assumed to count, less any that a calculated saddle before that state turns back. Otherwise it's the collisions times the chance of its likeliest reaction that leaves its central atom there. It has a range where a product can fall back or carry that atom off, or where the whole molecule, if it ignored its neighbours, would fill most sites but leaves within a second, as the further step that uses that state up takes a second or no time. Where r²SCAN+rVV10 has a by-product leave within that second, its calculated exit is the further step, and gives no range. By our own criterion the inhibitor stays where a lone molecule takes the layer's form within 100 s at 100 Pa, and then can't return to the gas within a second. A form that loses an H to a metal, or an acidic one to a bare metallic nitride's N or a metal's adsorbed O (whose hop to the metal is assumed), stays instead unless it's over 0.2 eV uphill in free energy, with that H adsorbed or gone as H₂ at 0.1 Pa, and always where we lack the H's energy. The layer is then taken to be complete, unless heat removes one of its molecules, or takes one over the top of a scission on a metal (other than a β hydrogen's), within a second, which may only thin it, and the precursor then has no rate. Nor has it where a form that wouldn't last crosses such a top, or loses one of two fragments other than H, sooner than it returns to the gas. Otherwise, where no form stays the surface is taken to be clean, though a few molecules may still break there, and where only another form does, whose layer wasn't calculated, the precursor has no rate. A layer is full by our own cut-off on what a further molecule gains, and a missing molecule's site is as it was before the inhibitor came. Further bonds, cross-links and reactions of a molecule's leftover ligands are left out, and only a few sorts of loss were searched. A form that has given off a by-product is assumed not to return, though on a hydroxylated oxide it might, by taking a neighbouring OH's proton.", "the_inhibitor's_fate": {"H-terminated SiGe": {"r²SCAN+rVV10": ["reacts too slowly to stay", "reacts too slowly to stay", "reacts too slowly to stay"], "rev-vdW-DF2": ["reacts too slowly to stay", "reacts too slowly to stay", "reacts too slowly to stay"], "optB88-vdW": ["reacts too slowly to stay", "reacts too slowly to stay", "reacts too slowly to stay"], "HSE06-D3(BJ)": ["reacts too slowly to stay", "reacts too slowly to stay", "reacts too slowly to stay"], "ωB97M-V": ["reacts too slowly to stay", "reacts too slowly to stay", "reacts too slowly to stay"]}, "SiO₂": {"r²SCAN+rVV10": ["stays", "is thinned by heat", "is thinned by heat"], "rev-vdW-DF2": ["stays", "is thinned by heat", "is thinned by heat"], "optB88-vdW": ["stays", "is thinned by heat", "is thinned by heat"], "HSE06-D3(BJ)": ["stays", "is thinned by heat", "is thinned by heat"], "ωB97M-V": ["stays", "is thinned by heat", "is thinned by heat"]}}, "log10_of_the_precursor's_uptake_on_H-terminated SiGe_over_that_on_SiO₂": {"without the inhibitor": {"r²SCAN+rVV10": [-1.1, -0.8, -0.6], "rev-vdW-DF2": [-0.3, -0.1, 0.0], "optB88-vdW": [-1.1, -1.3, -1.1], "HSE06-D3(BJ)": [0.3, 0.7, 0.7], "spread": [1.4, 2.0, 1.8]}}, "at_400_C": {"the inhibitor": "By r²SCAN+rVV10, on H-terminated SiGe the inhibitor reacts too slowly to stay, and on SiO₂ it is thinned by heat. On SiO₂ the inhibitor's own barrier is rough, as its top is no saddle. On SiO₂ heat removes a better-held molecule of the layer in very roughly 10^-2 s (C₃H₉OSi* + H* → C₃H₁₀OSi, +2.2 eV), but that uses up the acidic H, and so only thins it. What that leaves can differ from the calculated gap.", "without the inhibitor": "By r²SCAN+rVV10, on H-terminated SiGe the precursor is taken up by reacting (Ge–H* + MoCl₅ → Ge–MoCl₄* + HCl), at about 10^2 s⁻¹. On H-terminated SiGe every H is taken to stay, but some may leave as H₂ at this temperature, and the uptake at the freed atoms, which is left out, could be far faster and so overturn any lead of the other face's. On H-terminated SiGe the precursor also reacts and leaves again (Si–H* + MoCl₅ → Si–Cl* + MoHCl₄), at about 10^1 s⁻¹, which doesn't deposit its central atom but changes the face. On H-terminated SiGe the precursor also reacts and leaves again (Ge–H* + MoCl₅ → Ge–Cl* + MoHCl₄), at about 10^0 s⁻¹, which doesn't deposit its central atom but changes the face. On SiO₂ the precursor is taken up by reacting (O–H* + MoCl₅ → O–MoCl₄* + HCl), at about 10^2 s⁻¹. On SiO₂ that reaction may have an easier way than the one that is given, so the rate may be too low. Its calculated uptake is within tenfold on the two by r²SCAN+rVV10, rev-vdW-DF2 and HSE06-D3(BJ), but at least tenfold faster on SiO₂ by optB88-vdW. It's over 1 s⁻¹ on both by all 4 methods."}}}